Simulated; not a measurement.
{"formula": "Rb2CuCl4", "space_group": "Cmce", "property": "the elastic constants, and the bulk, shear and Young's moduli", "method": {"name": "small strains, starting from the crystal as relaxed in r²SCAN+U+rVV10 (U = 3 eV on Cu)", "program": "our DFT code", "run_in": "r²SCAN+U+rVV10", "as_run": ["Our DFT code strained the relaxed crystal, in r²SCAN+U+rVV10."], "in_general": "The cell is strained slightly along each independent direction, its atoms are relaxed, and the elastic constants are read from the stresses, in the ground state's own method and magnetic order. The moduli are Hill's means for a dense polycrystal at 0 K. They say how a perfect crystal gives at first, and nothing of when it yields or breaks. Our DFT code, VASP or ABINIT gives the forces and stresses, and our own scripts fit the constants to them. Outside our DFT code they also relax the atoms, and they correct VASP's stress for its cutoff."}, "caution": "Some of these results are doubtful; see the notes after them.", "values": {"bulk_modulus_in_GPa": 22, "shear_modulus_in_GPa": 9, "Young's_modulus_in_GPa": 24}, "structure": {"cell": {"a": 15.555, "b": 7.063, "c": 7.063}, "sites": [["Rb", "8d", 0.3606, 0, 0], ["Cu", "4a", 0, 0, 0], ["Cl", "8d", 0.152, 0, 0], ["Cl", "8f", 0, 0.2269, 0.2269]], "relaxed_in": "r²SCAN+U+rVV10 (U = 3 eV on Cu)", "starting_structure": "a measured one from the Crystallography Open Database"}, "notes_on_the_results": {"notes": ["Our DFT code strained the relaxed crystal, in r²SCAN+U+rVV10.", "Elastic constants in GPa (atoms relaxed under strains of about 1%, x along a and y in the plane of a and b): C₁₁ = 50.4, C₁₂ = 13.5, C₁₃ = 13.5, C₂₂ = 35.0, C₂₃ = 11.6, C₃₃ = 34.9, C₄₄ = 16.0, C₅₅ = 4.5, C₆₆ = 4.5.", "A polycrystal, by Hill's mean: bulk modulus 21.6 GPa, shear modulus 9.0 GPa, Young's modulus 23.7 GPa, Poisson's ratio 0.32. The crystal is so anisotropic that the mean is only a rough guide, since Reuss's and Voigt's bounds put the shear modulus between 7.6 and 10.4 GPa."]}, "run_times": {"this_calculation": ["Our DFT code, r²SCAN+U+rVV10 relaxation in a fixed cell for the elastic constants, 7 runs (14 atoms, 48 k-points, spin-polarised): from 15 s to 52 s (both of those: 4 steps) on 16 vCPUs, summing to 4.0 min."]}}